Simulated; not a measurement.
{"formula": "La3SnN", "space_group": "P6_3/mmc", "property": "plasma frequency and Fermi velocity", "method": {"name": "r²SCAN+rVV10", "program": "The DFT code and BoltzTraP2 26.3.1", "known_error": "In our tests on 28 metals, its plasma frequencies missed the measured ones by 13% in the median and were mostly too high, most of all in the magnets Fe and FeSn, at 1.7 and 2.6 times the measured."}, "notes": ["BoltzTraP2 interpolated the bands from 1120 irreducible k-points. The sums over the Fermi surface are at 300 K, without spin–orbit coupling. The plasma frequency is Drude's, unscreened. All electrons are taken to have one mean free path λ, which isn't calculated. Correlations that make electrons heavier are left out.", "These are the figures of the magnetic order that is given, and can change much with that order."], "caution": "The crystal's structure or ground state is in some doubt; see the notes after the results.", "values": {"plasma_frequency_eV": 2.4, "rms_fermi_velocity_1e5_m_per_s": 3.02, "resistivity_times_mean_free_path_1e-16_ohm_m2": 29.0, "lowest_plasma_frequency_eV": 2.32, "highest_plasma_frequency_eV": 2.54, "resistivity_times_mean_free_path_along_best_axis_1e-16_ohm_m2": 24.1, "resistivity_times_mean_free_path_along_worst_axis_1e-16_ohm_m2": 32.3, "spin_polarisation_of_current_percent": 13}, "structure": {"cell": {"a": 7.119, "c": 6.04}, "sites": [["La", "6h", 0.835, 0.67, 0.25], ["Sn", "2c", "1/3", "2/3", 0.25], ["N", "2a", 0, 0, 0]], "relaxed_in": "r²SCAN+rVV10", "starting_structure": "a calculated one from the Alexandria database"}, "ground_state": {"method": "r²SCAN+rVV10", "program": "dft", "energy_above_hull_meV_per_atom": 35, "magnetic_order": "ferromagnetic", "kind_of_order_is_decided_in_this_method": false}, "notes_on_the_results": {"notes": ["The plasma frequency is 2.32 eV in the ab plane and 2.54 along c, with a root mean square of 2.40.", "The resistivity times λ is 32.3 × 10⁻¹⁶ Ω m² in the ab plane and 24.1 along c, with a harmonic mean of 29.0.", "The mean plasma frequency is 1.81 eV for the majority spin and 1.58 eV for the minority spin, which add in squares. In these sums the two spins have 0.22 and 0.42 states per eV and atom, with root-mean-square velocities of 3.91 and 2.45 × 10⁵ m/s. With one relaxation time, the current's spin polarisation is 13%, in favour of the majority spin.", "The remaining notes are on the crystal's structure and ground state.", "The crystal lies 35 meV per atom above another structure of this formula, one from the Materials Project in space group Pm-3m.", "DFT often gives a metal weak moments that the real one lacks, so this one's may not be real."]}, "run_times": {"this_property": ["r²SCAN+rVV10 single point with band energies, 10 runs (10 atoms, 392 k-points, spin-polarised): from 18 s (bands at 72 k-points) to 72 s (bands at 320 k-points) on 16 vCPUs, summing to 6.7 min.", "BoltzTraP2, band interpolation and Boltzmann transport, 5 runs (10 atoms): from 4 s (14 bands, 40 irreducible k-points) to 15 s (14 bands, 1,120 irreducible k-points) on 4 vCPUs (AMD EPYC), summing to 35 s.", "Together these used 1.8 vCPU-hours."]}}